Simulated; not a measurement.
{"formula": "Ba5Bi5Sb2", "space_group": "C2/m", "property": "Bader charges", "method": {"name": "r²SCAN+rVV10, with Bader's analysis of the density", "program": "our DFT code", "known_error": "In our tests on over 100 crystals, our DFT code's and VASP's mean charges of an element differed by 0.01 e in the median, and by about 0.3 e at most, in perchlorates, where our DFT code's match a calculation with all the electrons."}, "notes": ["Sites are numbered by element in the order of the structure's list, and are given only where an element's atoms differ by 0.05 e or more.", "A Bader charge is not an oxidation state: in a salt it's usually smaller, and in an alloy it also counts how the atoms share the space.", "Our own script averages the atoms' charges, and gives any maximum of the density on a bond between two like atoms of a non-metal or metalloid to those atoms.", "Electrons between the atoms, as in an electride, count as an atom's unless the density has a maximum there.", "The values leave out spin–orbit coupling."], "structure": {"cell": {"a": 18.501, "b": 5.141, "c": 13.473, "beta": 132.25}, "sites": [["Ba", "2a", 0, 0, 0], ["Ba", "4i", 0.1203, 0, 0.4258], ["Ba", "4i", 0.2036, 0, 0.8267], ["Bi", "2d", 0, 0.5, 0.5], ["Bi", "4i", 0.2633, 0, 0.3196], ["Bi", "4i", 0.4355, 0, 0.1833], ["Sb", "4i", 0.3712, 0, 0.7524]], "relaxed_in": "r²SCAN+rVV10", "starting_structure": "a calculated one from the Alexandria database"}, "values": {"mean_charges_e": {"Ba": 1.26, "Bi": -0.92, "Sb": -0.84}, "charges_of_unlike_sites_e": {"Ba1": 1.32, "Ba2": 1.25, "Ba3": 1.23, "Bi1": -0.57, "Bi2": -0.86, "Bi3": -1.15}, "mean_basin_volumes_Å3": {"Ba": 31.1, "Bi": 47.7, "Sb": 40.0}}, "ground_state": {"method": "r²SCAN+rVV10", "program": "our DFT code", "energy_above_hull_meV_per_atom": 92, "magnetic_order": "none"}, "notes_on_the_results": {"notes": ["The remaining notes are on the crystal's structure and ground state.", "Spin–orbit coupling takes the ground state's density of states at the Fermi level from 0.28 to 0.36 per eV per atom."]}, "run_times": {"this_property": ["Our DFT code, r²SCAN+rVV10 single point with Bader charges (12 atoms, 192 k-points): 27 s on 16 vCPUs (Intel Xeon)."]}}